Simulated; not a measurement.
{"formula": "Co4ZnGa3", "space_group": "P4/mmm", "property": "magnetic ground state among collinear orders", "method": {"name": "r²SCAN", "program": "dft", "known_error": "On metals of V to Ni other than oxides and halides in our tests, it told rightly whether a magnet has a net moment or is an antiferromagnet in 82 of 96, made strong magnets' net moments 14% too large on average, and gave moments to 13 of 22 that have no magnetic order. Its competing phases and elements may have used any of our builds. Put on one zero, their energies agreed within 0.13 meV per atom in nine of ten, but about one magnetic run in fifty ended in another state."}, "notes": ["The moments are spins alone, and a site's is that within a sphere whose radius is about 0.4 of its atom's shortest bond.", "A label such as Co1 counts that element's sites, in the structure's order.", "r²SCAN puts the magnetic metals Cr, Fe and Co too low in energy beside many of their compounds, so one that has been made can seem unstable, most of all where that element is among its competing phases.", "Plain r²SCAN's moments in the antiferromagnetic metals that we tested were about right where the measured ones are large, but 1 to 2 μB too high where those are about 2 μB or less. Plain r²SCAN also gives moments, small or large, to many metals that have no magnetic order."], "caution": "Some of these results are doubtful; see the notes after them.", "structure": {"cell": {"a": 2.883, "c": 11.263}, "sites": [["Co", "2g", 0, 0, 0.1284], ["Co", "2g", 0, 0, 0.3759], ["Zn", "1c", 0.5, 0.5, 0], ["Ga", "1d", 0.5, 0.5, 0.5], ["Ga", "2h", 0.5, 0.5, 0.2478]], "relaxed_in": "r²SCAN", "starting_structure": "a calculated one from the Alexandria database"}, "values": {"magnetic_order": "antiferromagnetic", "kind_of_order_is_decided_in_this_method": true, "net_moment_μB_per_formula_unit": 0.0, "site_moments_μB": {"Co1": [1.03, -1.03], "Co2": [0.81, -0.81]}, "list_of_orders": [{"order": "the ground state's order (spins opposed in all of the Co1–Co2 pairs at 2.78 Å, all of the Co2–Co2 pairs at 2.80 Å, half of the Co1–Co1 pairs at 2.86 Å and all at 2.90 Å)", "energy_meV_per_magnetic_atom": -22}, {"order": "spins opposed in all of the Co1–Co2 pairs at 2.78 Å, none of the Co2–Co2 pairs at 2.80 Å, half of the Co1–Co1 pairs at 2.86 Å and all at 2.90 Å", "energy_meV_per_magnetic_atom": -18.9}, {"order": "spins opposed in all of the Co1–Co2 pairs at 2.78 Å, all of the Co2–Co2 pairs at 2.80 Å, half of the Co1–Co1 pairs at 2.86 Å and none at 2.90 Å (0.7 μB on Co)", "energy_meV_per_magnetic_atom": -15.1}, {"order": "parallel spins (0.2 to 0.5 μB on Co)", "energy_meV_per_magnetic_atom": 0}]}, "ground_state": {"method": "r²SCAN", "program": "dft", "energy_above_hull_meV_per_atom": 24}, "notes_on_the_results": {"notes": ["By their coarse meshes of k-points, the list's energies can be several meV off.", "Spins are opposed in all of the Co1–Co2 pairs at 2.79 Å and in all of the Co2–Co2 pairs at 2.80 Å.", "This is the lowest state found from 27 collinear starts. The list's distances and energies, per Co, are from rougher runs with fewer k-points, on the structure relaxed from parallel spins. With the two compared states relaxed and with the full k-points, this state lies 34 meV per Co below parallel spins. The list leaves out further states, from −11.7 up.", "In its magnetic order, a distortion strains the crystal by up to 2.2%, which is averaged out in the structure that is given."]}}